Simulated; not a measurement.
{"formula": "MgTi2O5", "space_group": "Cmcm", "property": "the band gap in LAK, TASK, mTASK or HLE17, semilocal stand-ins for a hybrid", "method": {"name": "a meta-GGA made for gaps, starting from the crystal as relaxed in r²SCAN", "program": "VASP 6.6.1", "settings": {"functional": "LAK"}, "run_in": "LAK", "in_general": "Each meta-GGA is self-consistent on the ground state's structure and magnetic order, without spin–orbit coupling. In our tests against measured gaps, mean errors for s–p semiconductors and wide-gap insulators were: TASK +0.1 and −0.5 eV, mTASK +0.4 and +0.5, LAK −0.2 and −2.4, HLE17 −0.3 and −1.7, and r²SCAN −0.6 and −2.5. All were low for oxides with empty d shells, and TASK averaged −0.7 in oxides and fluorides. VASP gives the levels, and our own scripts find the band edges. Any check in GPAW calls Libxc through a wrapper of our own for LAK and HLE17, and makes some of its PAW files afresh.", "caveats": ["Real samples have Mg and Ti partly exchanged. This is the fully ordered structure."]}, "structure": {"cell": {"a": 3.728, "b": 9.724, "c": 10.015}, "sites": [["Mg", "4c", 0, 0.196, 0.25], ["Ti", "8f", 0, 0.1328, 0.5672], ["O", "4c", 0, 0.7833, 0.25], ["O", "8f", 0, 0.0465, 0.113], ["O", "8f", 0, 0.3137, 0.0623]], "relaxed_in": "r²SCAN", "starting_structure": "a calculated one from the Materials Project"}, "values": {"band_gap_in_LAK_in_eV": 3.42, "excess_of_the_least_direct_gap_over_the_band_gap_in_LAK_in_eV": 0.04}, "notes_on_the_results": {"notes": ["Band gap in LAK, by VASP, on the structure that r²SCAN gave: 3.42 eV, indirect, from Γ to the zone-boundary point k = (0, 1, 0). The least direct gap is 3.46 eV, at Γ. Here k is in the reciprocal axes of the conventional cell.", "Band gap in r²SCAN itself, by our DFT code in the ground state: 3.26 eV, indirect, from Γ to the zone-boundary point k = (0, 1, 0)."]}, "run_times": {"this_calculation": ["VASP, LAK ground state and band-edge search (16 atoms, 48 k-points): 6.2 min on 16 vCPUs (AMD EPYC)."]}}